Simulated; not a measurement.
{"formula": "Ta2Pd9Zn", "space_group": "P4/mmm", "property": "orbital make-up of the electronic states", "method": {"name": "r²SCAN, with Löwdin's projections of the states", "program": "our DFT code", "known_error": "In our tests on 61 crystals, our DFT code and VASP agreed within 0.05 eV on a centre and 1 point on a share nine times in ten, but another choice of orbitals often changes a share by 10 to 60% of itself, and typically moves a centre by 0.1 eV, or by 0.3 for an early metal's d and 0.7 for a metal's p."}, "notes": ["Our DFT code projects the states on free atoms' orbitals, made orthogonal by Löwdin's method, and our own script averages over energy, so counts and shares are approximate.", "A shell's centre is the mean energy of the middle 80% of its filled states, over all its element's atoms, and its marks are the means around their 10% and 90% points. Its count includes its share of the bonds, so a formally empty shell has one too.", "In our tests against measurement (in arXiv:1505.05245 and arXiv:2007.11150), r²SCAN put the d states of Zn and Cd 1.6 to 3.2 eV too high.", "Energies are from the Fermi level, and states are counted down to −12 eV, or −17 for Ta 5d and Zn 3d. A shell may have gaps between its marks, so its centre is a mean and needn't be a level. Weight in a distant band can pull a mark far out, and the centre too.", "Densities of states are of both spins, and are converged to about 5%, except beside narrow peaks and in dips. Those at the Fermi level are averaged over about 0.1 eV, so beside a steep edge they take in its tail.", "The rest of the states lies in shells that aren't named, such as most elements' outer s, or in no orbital, as between the atoms. Most metals' empty p shells aren't projected on, so their neighbours' counts and shares take in part of that weight.", "These states are calculated without spin–orbit coupling, which would split Ta 5d."], "structure": {"cell": {"a": 3.918, "c": 11.722}, "sites": [["Ta", "2g", 0, 0, 0.3243], ["Pd", "1c", 0.5, 0.5, 0], ["Pd", "2e", 0, 0.5, 0.5], ["Pd", "2h", 0.5, 0.5, 0.3359], ["Pd", "4i", 0, 0.5, 0.1693], ["Zn", "1a", 0, 0, 0]], "relaxed_in": "r²SCAN", "starting_structure": "a calculated one from the Alexandria database"}, "values": {"filled_shells": {"Ta 5d": {"electrons_per_atom": 3.7, "centre_eV": -4.08, "lower_mark_eV": -6.3, "upper_mark_eV": -1.3}, "Pd 4d": {"electrons_per_atom": 9.3, "centre_eV": -3.87, "lower_mark_eV": -5.9, "upper_mark_eV": -1.8}, "Zn 3d": {"electrons_per_atom": 10.0, "centre_eV": -7.49, "lower_mark_eV": -7.6, "upper_mark_eV": -6.8}}, "states_at_the_fermi_level_per_eV_per_atom": 0.18, "mean_states_per_eV_per_atom_in_ranges_from_the_fermi_level": {"−1.5 to 0 eV": 0.41, "−0.3 to 0 eV": 0.088, "0 to 0.3 eV": 0.68, "0 to 1.5 eV": 0.89}, "shares_at_the_fermi_level_percent": {"Ta 5d": 46, "Pd 4d": 25, "the rest": 28}, "states_at_the_fermi_level_per_eV_per_atom_of_its_element": {"Ta 5d": 0.51, "Pd 4d": 0.062, "Zn 3d": 0.001}}, "ground_state": {"method": "r²SCAN", "program": "our DFT code", "energy_above_hull_meV_per_atom": 10, "magnetic_order": "none"}, "notes_on_the_results": {"notes": ["Within 1.5 eV of the Fermi level the density of states, per eV and atom and averaged over about 0.1 eV, is highest (1.36) at +0.80 eV. It stays above half of that from +0.18 to +1.03 eV. Within 1.5 eV of the Fermi level it is lowest (0.059) at −0.25 eV."]}, "run_times": {"this_property": ["Our DFT code, r²SCAN single point with density of states (12 atoms, 243 k-points, 1,734-point k-mesh for the density of states): 25 s on 16 vCPUs (AMD EPYC)."]}}